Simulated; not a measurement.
{"material": "Pd₃B on ZnO(0001)", "family": "contacts to zinc oxide and gallium oxide", "design": {"semiconductor": "ZnO", "face": "(0001)", "contact": "Pd3B"}, "name": "Pd₃B on ZnO(0001)", "semiconductor": "ZnO", "semiconductor_face": "(0001)", "contact": "Pd3B", "contact_structure": "relaxed from COD 1511295", "contact_space_group": "Pnma", "spin": "none, so any magnetic order is left out", "terminating_element": null, "segregated_element": null, "method": "Periodic cells of alternating semiconductor and contact, each with two interfaces and its own orientation of the contact, which takes the strain. The learned potential PET-MAD chose each cell's endings and arrangement. Our DFT code then relaxed all but the semiconductor's middle in r²SCAN (PAW, 480 eV). A barrier joins r²SCAN's Fermi level to the bulk's HSE06 band edges through the electrostatic potential in that middle, with spin–orbit coupling in the valence edge. It is the named face's, and the interface energy is the mean of that face's and the opposite one's. The interface energy is against the bulk semiconductor and the strained contact, whose strain energy is the learned potential's, at the chemical potentials given, which are in the middle of any range that is left free, and against the pure element for any added atoms. That with no reservoir has each cell at the potentials that favour it least, of those that the two crystals allow. A relaxation has settled once its forces are under 0.12 eV/Å and the next step promises under 0.03 eV, or once they are under 0.35 eV/Å and two steps have gained under 0.03 eV.", "check_against_measurements": {"summary": "This method failed its comparison with measurements on such contacts. Against published electron barriers of 28 contacts on ZnO and β-Ga₂O₃, it was 0.57 eV off (root mean square), and 0.28 eV too low on average. The difference between two contacts was 0.75 eV off, which is worse than the 0.25 eV of predicting none, as it makes barriers vary with the metal far more than measured ones do. Compounds and interface energies are unchecked. That comparison came before the search was made to favour stoichiometric faces, and a rerun of most of its cases was still worse than predicting none. The calculated gaps of ZnO and β-Ga₂O₃ are only 2.50 and 4.19 eV, against a measured 3.35 (as quoted in Allen's thesis, University of Canterbury, 2008) and 4.88 (as quoted by Mock et al., Physical Review B 96, 245205, 2017), so hole barriers are probably too low. So these values are this method's, and aren't known to be a real contact's.", "properties": {}}, "notes": ["with one cell, the barrier is that of the arrangement found, and another search could give a different one", "on this polar face the barrier is rough, as the potential's slope in the semiconductor's middle is followed in a straight line to the face", "every interface is clean and at 0 K; the search lets the outer 3 to 4 Å of each crystal mix, which for a reactive metal can take up most or all of the contact, as that may be only 11 Å thick", "the search is short and can miss the lowest arrangement, and the barriers have no image lowering or band bending", "the k-mesh is shifted to leave out the zone's centre, so states at a band's very edge aren't sampled; a negative barrier means that the Fermi level lies in the band, and its size is rough", "VASP supplied the band edges' small steps from the k-mesh to the true extrema, and the spin–orbit shift", "in choosing the cells, any more or less O than a stoichiometric face has was priced at whichever end of the semiconductor's range of chemical potentials favours it least", "the search could add or remove outer atoms, so the element that meets the contact needn't be the one that usually ends this face"], "caution": "Some of these results are doubtful; see the notes after them.", "electron_barrier_eV": 0.11, "hole_barrier_eV": 2.39, "hse06_band_gap_eV": 2.5, "interface_energy_J_per_m2": 1.31, "interface_energy_with_no_reservoir_J_per_m2": 1.33, "values_are": "means over the cells", "cells_without_a_result": 0, "barrier_standard_error_eV": 0.27, "barrier_standard_error_is": "from the 0.27 eV by which such a contact's cells usually scatter", "chemical_potentials_against_the_elements_eV": {"Zn": -1.64, "O": -1.64, "Pd": -0.18, "B": -0.55}, "cells": [{"contact_face": "(010)", "contact_strains_percent": [2.3, 0.0], "area_angstrom2": 54.5, "formula": "B15O54Pd44Zn54", "electron_barrier_eV": 0.11, "hole_barrier_eV": 2.39, "interface_energy_J_per_m2": 1.31, "rough_electron_barrier_at_the_opposite_face_eV": 0.52, "k_mesh": [6, 4, 1], "largest_force_eV_per_angstrom": 0.023, "relaxation_settled": true, "thickest_mixed_layer_angstrom": 0.0, "contact_atoms": 59, "contact_atoms_over_3.6_angstrom_from_the_semiconductors": 38, "structure_from_the_learned_potential": {"lattice_angstrom": [[0.0, 5.61, 0.0], [-9.716, 0.0, 0.0], [1.956, -1.6, 37.903]], "species": ["Pd", "Pd", "Pd", "Pd", "Pd", "Pd", "Pd", "Pd", "Pd", "Pd", "Pd", "Pd", "B", "B", "B", "Zn", "O", "O", "O", "O", "O", "O", "Zn", "Zn", "Zn", "Zn", "Zn", "O", "O", "O", "O", "O", "O", "Zn", "Zn", "Zn", "Zn", "Zn", "Zn", "O", "O", "O", "O", "O", "O", "Zn", "Zn", "Zn", "Zn", "Zn", "Zn", "O", "O", "O", "O", "O", "O", "Zn", "Zn", "Zn", "Zn", "Zn", "Zn", "O", "O", "O", "O", "O", "O", "Zn", "Zn", "Zn", "Zn", "Zn", "Zn", "O", "O", "O", "O", "O", "O", "Zn", "Zn", "Zn", "Zn", "Zn", "Zn", "O", "O", "O", "O", "O", "O", "Zn", "Zn", "Zn", "Zn", "Zn", "Zn", "O", "O", "O", "O", "O", "O", "Zn", "Zn", "Zn", "Zn", "Zn", "Zn", "O", "O", "Zn", "Zn", "O", "O", "O", "O", "Zn", "Zn", "Zn", "Zn", "Pd", "Pd", "Pd", "Pd", "Pd", "Pd", "Pd", "Pd", "B", "B", "B", "B", "Pd", "Pd", "Pd", "Pd", "Pd", "Pd", "Pd", "Pd", "Pd", "Pd", "Pd", "Pd", "B", "B", "B", "B", "Pd", "Pd", "Pd", "Pd", "Pd", "Pd", "Pd", "Pd", "Pd", "Pd", "B", "B", "Pd", "Pd", "B", "B"], "cartesian_positions_angstrom": [[-8.832, 4.917, -15.189], [-8.038, 2.189, -15.196], [-3.164, 2.116, -15.065], [-3.861, 4.914, -15.055], [-6.293, 4.147, -13.884], [-5.552, 1.282, -13.83], [-0.8, 1.514, -13.72], [-1.466, 4.305, -13.654], [-8.079, 0.69, -13.012], [-8.744, 3.562, -12.838], [-3.865, 3.354, -12.749], [-3.132, 0.687, -12.689], [-6.255, 5.484, -12.331], [-0.129, 5.355, -12.316], [-1.955, 2.572, -12.247], [-6.461, 2.42, -11.723], [-6.331, 5.436, -10.995], [-0.141, 5.534, -10.926], [-1.646, 2.698, -10.895], [-4.854, 2.884, -10.763], [-8.105, 2.849, -10.762], [-3.267, 5.587, -10.59], [-9.632, 1.849, -10.198], [-8.01, 4.656, -10.126], [-1.734, 4.582, -10.102], [-3.503, 1.787, -10.011], [-4.817, 4.618, -9.961], [-0.016, 1.858, -8.258], [-8.103, 4.711, -8.221], [-1.596, 4.645, -8.174], [-3.23, 1.881, -8.1], [-4.858, 4.679, -8.049], [-6.473, 1.87, -8.062], [-8.062, 2.791, -7.595], [-4.915, 2.777, -7.471], [-6.49, 0.06, -7.493], [-3.215, 5.605, -7.477], [-9.709, 0.012, -7.524], [-1.594, 2.78, -7.496], [-6.49, -0.007, -5.511], [-8.122, 2.816, -5.584], [-3.222, 0.0, -5.522], [-4.85, 2.808, -5.491], [-0.003, 0.005, -5.566], [-1.608, 2.803, -5.54], [-8.103, 4.662, -4.906], [0.014, 1.87, -4.901], [-4.862, 4.682, -4.902], [-6.499, 1.88, -4.921], [-1.608, 4.67, -4.896], [-3.235, 1.874, -4.896], [-8.097, 4.675, -2.929], [0.0, 1.87, -2.929], [-4.858, 4.675, -2.929], [-6.478, 1.87, -2.929], [-1.619, 4.675, -2.929], [-3.239, 1.87, -2.929], [-6.478, 0.0, -2.296], [-8.097, 2.805, -2.296], [-3.239, 0.0, -2.296], [-4.858, 2.805, -2.296], [0.0, 0.0, -2.296], [-1.619, 2.805, -2.296], [-6.478, 0.0, -0.316], [-8.097, 2.805, -0.316], [-3.239, 0.0, -0.316], [-4.858, 2.805, -0.316], [0.0, 0.0, -0.316], [-1.619, 2.805, -0.316], [-8.097, 4.675, 0.316], [0.0, 1.87, 0.316], [-4.858, 4.675, 0.316], [-6.478, 1.87, 0.316], [-1.619, 4.675, 0.316], [-3.239, 1.87, 0.316], [-8.097, 4.675, 2.296], [0.0, 1.87, 2.296], [-4.858, 4.675, 2.296], [-6.478, 1.87, 2.296], [-1.619, 4.675, 2.296], [-3.239, 1.87, 2.296], [-6.478, 0.0, 2.929], [-8.097, 2.805, 2.929], [-3.239, 0.0, 2.929], [-4.858, 2.805, 2.929], [0.0, 0.0, 2.929], [-1.619, 2.805, 2.929], [-6.475, 0.01, 4.918], [-8.088, 2.803, 4.917], [-3.233, -0.007, 4.914], [-4.864, 2.797, 4.915], [-0.01, -0.001, 4.916], [-1.622, 2.814, 4.916], [-8.098, 4.678, 5.503], [-0.001, 1.873, 5.504], [-4.858, 4.669, 5.507], [-6.476, 1.871, 5.556], [-1.622, 4.675, 5.556], [-3.239, 1.863, 5.508], [-3.233, 1.849, 7.494], [-4.859, 4.656, 7.494], [-8.1, 4.688, 7.492], [-9.715, 1.883, 7.493], [-6.478, 1.875, 7.565], [-1.619, 4.677, 7.564], [-1.628, 2.776, 8.111], [-6.469, 5.579, 8.102], [-3.275, -0.001, 8.134], [-4.817, 2.804, 8.128], [-9.696, 0.028, 8.104], [-8.122, 2.833, 8.102], [-3.311, 5.549, 10.123], [-4.781, 2.742, 10.117], [-1.604, 4.682, 10.498], [-6.494, 1.877, 10.472], [-1.627, 2.758, 10.107], [-6.47, 5.561, 10.098], [-8.145, 2.88, 10.11], [-9.674, 0.077, 10.11], [-4.848, 4.541, 10.927], [-3.248, 1.741, 10.937], [-9.689, 1.94, 10.888], [-8.13, 4.749, 10.877], [-1.967, 3.274, 12.666], [-6.13, 0.469, 12.638], [-1.326, 0.473, 12.668], [-6.783, 3.279, 12.639], [-9.27, 4.116, 13.677], [-8.544, 1.31, 13.67], [-4.427, 4.107, 13.75], [-3.676, 1.306, 13.761], [-0.673, 2.208, 14.068], [-7.42, 5.01, 14.04], [-5.549, 2.18, 14.015], [-2.557, 4.987, 14.053], [-1.922, 3.42, 15.319], [-6.177, 0.611, 15.287], [-1.303, 0.614, 15.327], [-6.782, 3.412, 15.296], [-4.356, 2.518, 16.304], [-9.206, 2.52, 16.262], [-3.738, 5.334, 16.284], [-8.596, 5.315, 16.27], [-6.902, 1.826, 17.673], [-2.035, 1.82, 17.724], [-6.041, 4.631, 17.672], [-1.191, 4.622, 17.719], [-4.933, 0.958, 17.695], [-0.074, 0.96, 17.633], [-3.151, 3.763, 17.65], [-8.012, 3.766, 17.664], [-3.695, 5.363, 19.023], [-8.569, 5.378, 19.012], [-4.365, 2.57, 19.043], [-9.242, 2.562, 19.012], [-6.804, 3.427, 20.053], [-1.941, 3.401, 20.137], [-6.13, 0.613, 20.044], [-1.267, 0.585, 20.13], [-4.432, 4.124, 21.536], [-9.302, 4.147, 21.523], [-7.353, 5.016, 21.392], [-2.451, 4.973, 21.521], [-3.59, 1.3, 21.528], [-8.496, 1.341, 21.525], [-5.552, 2.214, 21.368], [-0.729, 2.185, 21.454]]}, "structure_relaxed_in_r2scan": {"lattice_angstrom": [[0.0, 5.61, 0.0], [-9.716, 0.0, 0.0], [1.971, -1.599, 37.865]], "species": ["Pd", "Pd", "Pd", "Pd", "Pd", "Pd", "Pd", "Pd", "Pd", "Pd", "Pd", "Pd", "B", "B", "B", "Zn", "O", "O", "O", "O", "O", "O", "Zn", "Zn", "Zn", "Zn", "Zn", "O", "O", "O", "O", "O", "O", "Zn", "Zn", "Zn", "Zn", "Zn", "Zn", "O", "O", "O", "O", "O", "O", "Zn", "Zn", "Zn", "Zn", "Zn", "Zn", "O", "O", "O", "O", "O", "O", "Zn", "Zn", "Zn", "Zn", "Zn", "Zn", "O", "O", "O", "O", "O", "O", "Zn", "Zn", "Zn", "Zn", "Zn", "Zn", "O", "O", "O", "O", "O", "O", "Zn", "Zn", "Zn", "Zn", "Zn", "Zn", "O", "O", "O", "O", "O", "O", "Zn", "Zn", "Zn", "Zn", "Zn", "Zn", "O", "O", "O", "O", "O", "O", "Zn", "Zn", "Zn", "Zn", "Zn", "Zn", "O", "O", "Zn", "Zn", "O", "O", "O", "O", "Zn", "Zn", "Zn", "Zn", "Pd", "Pd", "Pd", "Pd", "Pd", "Pd", "Pd", "Pd", "B", "B", "B", "B", "Pd", "Pd", "Pd", "Pd", "Pd", "Pd", "Pd", "Pd", "Pd", "Pd", "Pd", "Pd", "B", "B", "B", "B", "Pd", "Pd", "Pd", "Pd", "Pd", "Pd", "Pd", "Pd", "Pd", "Pd", "B", "B", "Pd", "Pd", "B", "B"], "cartesian_positions_angstrom": [[-8.864, 4.95, -15.154], [-8.056, 2.21, -15.155], [-3.157, 2.126, -15.04], [-3.899, 4.911, -15.026], [-6.332, 4.158, -13.85], [-5.534, 1.289, -13.804], [-0.77, 1.463, -13.702], [-1.515, 4.261, -13.63], [-8.042, 0.694, -12.988], [-8.804, 3.555, -12.834], [-3.918, 3.388, -12.73], [-3.104, 0.717, -12.685], [-6.237, 5.502, -12.302], [-0.143, 5.39, -12.328], [-1.966, 2.587, -12.25], [-6.473, 2.448, -11.724], [-6.314, 5.438, -10.966], [-0.143, 5.536, -10.928], [-1.662, 2.701, -10.89], [-4.876, 2.856, -10.717], [-8.098, 2.848, -10.713], [-3.257, 5.579, -10.574], [-9.638, 1.85, -10.212], [-8.019, 4.671, -10.142], [-1.719, 4.58, -10.102], [-3.496, 1.775, -10.008], [-4.803, 4.603, -9.952], [-0.023, 1.856, -8.261], [-8.101, 4.717, -8.225], [-1.59, 4.644, -8.168], [-3.229, 1.881, -8.09], [-4.856, 4.678, -8.034], [-6.474, 1.864, -8.02], [-8.069, 2.796, -7.613], [-4.91, 2.775, -7.466], [-6.49, 0.048, -7.487], [-3.21, 5.604, -7.481], [-9.704, 0.016, -7.524], [-1.593, 2.782, -7.494], [-6.491, -0.012, -5.5], [-8.125, 2.816, -5.587], [-3.218, -0.004, -5.52], [-4.848, 2.804, -5.481], [-0.0, 0.003, -5.563], [-1.606, 2.799, -5.535], [-8.103, 4.658, -4.908], [0.018, 1.868, -4.905], [-4.859, 4.68, -4.905], [-6.502, 1.88, -4.932], [-1.605, 4.667, -4.9], [-3.234, 1.87, -4.9], [-8.097, 4.675, -2.929], [0.0, 1.87, -2.929], [-4.858, 4.675, -2.929], [-6.478, 1.87, -2.929], [-1.619, 4.675, -2.929], [-3.239, 1.87, -2.929], [-6.478, 0.0, -2.296], [-8.097, 2.805, -2.296], [-3.239, 0.0, -2.296], [-4.858, 2.805, -2.296], [0.0, 0.0, -2.296], [-1.619, 2.805, -2.296], [-6.478, 0.0, -0.316], [-8.097, 2.805, -0.316], [-3.239, 0.0, -0.316], [-4.858, 2.805, -0.316], [0.0, 0.0, -0.316], [-1.619, 2.805, -0.316], [-8.097, 4.675, 0.316], [0.0, 1.87, 0.316], [-4.858, 4.675, 0.316], [-6.478, 1.87, 0.316], [-1.619, 4.675, 0.316], [-3.239, 1.87, 0.316], [-8.097, 4.675, 2.296], [0.0, 1.87, 2.296], [-4.858, 4.675, 2.296], [-6.478, 1.87, 2.296], [-1.619, 4.675, 2.296], [-3.239, 1.87, 2.296], [-6.478, 0.0, 2.929], [-8.097, 2.805, 2.929], [-3.239, 0.0, 2.929], [-4.858, 2.805, 2.929], [0.0, 0.0, 2.929], [-1.619, 2.805, 2.929], [-6.474, 0.005, 4.912], [-8.086, 2.798, 4.909], [-3.233, -0.012, 4.905], [-4.862, 2.792, 4.906], [-0.009, -0.007, 4.908], [-1.621, 2.81, 4.91], [-8.097, 4.673, 5.511], [0.001, 1.868, 5.511], [-4.855, 4.664, 5.517], [-6.472, 1.869, 5.565], [-1.623, 4.673, 5.564], [-3.239, 1.859, 5.518], [-3.235, 1.842, 7.491], [-4.856, 4.648, 7.491], [-8.099, 4.679, 7.489], [-9.712, 1.874, 7.488], [-6.47, 1.874, 7.56], [-1.624, 4.678, 7.557], [-1.627, 2.774, 8.119], [-6.465, 5.576, 8.113], [-3.279, -0.004, 8.171], [-4.81, 2.802, 8.166], [-9.696, 0.019, 8.126], [-8.118, 2.824, 8.125], [-3.322, 5.538, 10.146], [-4.766, 2.731, 10.143], [-1.61, 4.671, 10.559], [-6.479, 1.866, 10.534], [-1.62, 2.753, 10.092], [-6.47, 5.555, 10.088], [-8.143, 2.846, 10.12], [-9.669, 0.043, 10.118], [-4.864, 4.536, 10.98], [-3.22, 1.734, 10.989], [-9.704, 1.916, 10.886], [-8.109, 4.725, 10.874], [-1.977, 3.304, 12.722], [-6.12, 0.497, 12.697], [-1.287, 0.501, 12.701], [-6.82, 3.304, 12.677], [-9.276, 4.158, 13.763], [-8.538, 1.35, 13.753], [-4.433, 4.128, 13.774], [-3.673, 1.327, 13.778], [-0.691, 2.24, 14.072], [-7.403, 5.043, 14.045], [-5.548, 2.215, 14.038], [-2.558, 5.021, 14.067], [-1.917, 3.442, 15.356], [-6.185, 0.638, 15.328], [-1.306, 0.634, 15.345], [-6.784, 3.436, 15.32], [-4.361, 2.518, 16.323], [-9.22, 2.531, 16.323], [-3.734, 5.329, 16.304], [-8.588, 5.329, 16.332], [-6.909, 1.802, 17.694], [-2.042, 1.791, 17.722], [-6.042, 4.599, 17.678], [-1.19, 4.602, 17.726], [-4.938, 0.942, 17.682], [-0.071, 0.952, 17.686], [-3.156, 3.749, 17.665], [-8.024, 3.755, 17.704], [-3.681, 5.384, 19.01], [-8.554, 5.391, 19.038], [-4.388, 2.582, 19.031], [-9.268, 2.577, 19.036], [-6.819, 3.417, 20.07], [-1.97, 3.398, 20.142], [-6.104, 0.593, 20.064], [-1.27, 0.585, 20.142], [-4.437, 4.158, 21.506], [-9.322, 4.174, 21.527], [-7.362, 5.028, 21.386], [-2.432, 4.98, 21.534], [-3.601, 1.338, 21.521], [-8.483, 1.368, 21.522], [-5.578, 2.222, 21.383], [-0.74, 2.196, 21.457]]}}], "notes_on_the_results": {"notes": ["at electron barriers under 0.37 eV the Fermi level is inside r²SCAN's own conduction band, whose electrons may hold the barrier up"]}, "run_times": ["structure search with the learned potential PET-MAD (167 atoms): 646 s on 16 vCPUs (Intel Xeon).", "r²SCAN relaxation in our DFT code (167 atoms): 333 s on 16 vCPUs (Intel Xeon).", "r²SCAN single point in our DFT code (167 atoms): 1,494 s on 16 vCPUs (AMD EPYC)."]}